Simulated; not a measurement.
{"series": "A free film of wurtzite (P6₃mc) ZnO with (0001) faces, at its crystal's own lattice, bare", "what_changes": "the thickness", "about": "These values are gathered from the members' own records, and the series may have further members that aren't given here. A pair of members is compared in the methods that have both. The methods disagree on it if two put it in opposite orders, each by more than any stated margin, and it's otherwise too close to tell if one is within that margin. Signs are counted likewise. A percentage is null where the mean size is within the margin. Agreement between methods doesn't show that they're right.", "quantities": [{"quantity": "the film's energy over the compound's usual crystal, in meV per cation", "methods_and_checks": ["Single points, in VASP unless another code is named, on r²SCAN+rVV10 structures that the learned potential PET-MAD searched, at 0 K with static nuclei. One-shot HSE06 is HSE06's energy and levels on r²SCAN+rVV10's orbitals, without self-consistency. r²SCAN+rVV10's bare surface energies, as means over Wulff shapes, against 17 measured on oxides, nearly all by calorimetry on powders: 28% off on average (our mark is 25%), and 7 are too large in size; the changes between them are 79% off (mark 50%), and 37 of 49 go the right way. This missed our marks. The measurements disagree too: monoclinic ZrO2 has 3.45 J/m² by its heat of solution (Radha et al., 2009), and 1.93 by that of adsorbing water (Drazin and Castro, 2015). r²SCAN+rVV10's shifts of the outer atoms, against 18 from diffraction on TiO2, Al2O3, MgO and ZnO: 64% off on average (our mark is 40%), and 12 are too large in size; 16 of 18 have the right sign. This missed our marks. A search with twice the effort, from another seed, found a lower form, by over 0.02 J/m², in 0 of 40 bare films that keep their phase. The largest gain was 0.00 J/m², or 0% of their mean surface energy. The records give the forms so found, but a film with no such start may have missed as much."], "members": [{"member": "2 layers", "note": "It has left its phase, as it was cut.", "r²SCAN+rVV10": 537.4, "r²SCAN": 447.6, "PBEsol": 392.0, "LDA": 432.0, "one-shot HSE06": 374.4, "HSE06": 374.8}, {"member": "3 layers", "note": "It has left its phase, as it was cut, and its middle fits the layered hexagonal (P6₃/mmc) crystal.", "r²SCAN+rVV10": 446.3, "r²SCAN": 387.6, "PBEsol": 345.5, "LDA": 356.3, "one-shot HSE06": 343.7, "HSE06": 344.1}, {"member": "4 layers", "note": "It has left its phase, as it was cut, and its middle fits the layered hexagonal (P6₃/mmc) crystal.", "r²SCAN+rVV10": 397.2, "r²SCAN": 356.2, "PBEsol": 320.7, "LDA": 315.9, "one-shot HSE06": 328.2, "HSE06": 328.7}, {"member": "5 layers", "note": "It has left its phase, as it was cut, and its middle fits the layered hexagonal (P6₃/mmc) crystal.", "r²SCAN+rVV10": 367.6, "r²SCAN": 337.5, "PBEsol": 305.7, "LDA": 292.6, "one-shot HSE06": 318.1, "HSE06": 318.6}, {"member": "6 layers", "note": "A film that we count as having left this phase is 0.14 J/m² lower in r²SCAN+rVV10. Its faces have over 11 μC/cm² of uncancelled charge. The relaxation of the film didn't fully settle, and a force of 0.03 eV/Å is left. The gap of the film is closed in r²SCAN+rVV10, so electrons may have moved between its faces or into empty states. Its k-mesh is then too coarse, so its energies and the vacuum's step are unsure, and no band edge is given. Any faces with which it leaves its phase are passed over, so its faces needn't be those that it has at other thicknesses.", "r²SCAN+rVV10": 374.6, "r²SCAN": 348.1, "PBEsol": 311.4, "LDA": 312.7}, {"member": "7 layers", "note": "Its faces have over 11 μC/cm² of uncancelled charge. The gap of the film is closed in r²SCAN+rVV10, so electrons may have moved between its faces or into empty states. Its k-mesh is then too coarse, so its energies and the vacuum's step are unsure, and no band edge is given.", "r²SCAN+rVV10": 334.7, "r²SCAN": 311.0, "PBEsol": 278.7, "LDA": 287.1}, {"member": "10 layers", "note": "Its faces have over 11 μC/cm² of uncancelled charge. The relaxation of the film didn't fully settle, and a force of 0.05 eV/Å is left. The gap of the film is closed in r²SCAN+rVV10, so electrons may have moved between its faces or into empty states. Its k-mesh is then too coarse, so its energies and the vacuum's step are unsure, and no band edge is given.", "r²SCAN+rVV10": 243.1, "r²SCAN": 226.6, "PBEsol": 203.0, "LDA": 210.4}], "agreement": {"margin": 3.0, "all methods": {"on_each_member's_sign": {"agree": 7, "disagree": 0}, "on_each_pair's_order": {"agree": 21, "disagree": 0}}, "r²SCAN against r²SCAN+rVV10": {"on_each_member's_sign": {"agree": 7, "disagree": 0}, "on_each_pair's_order": {"agree": 21, "disagree": 0}, "mean_difference": -40.9, "mean_absolute_difference_as_percent_of_the_mean_size": 10.6, "mean_absolute_difference_in_changes_between_members_as_percent_of_their_mean_size": 26.8}, "PBEsol against r²SCAN+rVV10": {"on_each_member's_sign": {"agree": 7, "disagree": 0}, "on_each_pair's_order": {"agree": 21, "disagree": 0}, "mean_difference": -77.7, "mean_absolute_difference_as_percent_of_the_mean_size": 20.1, "mean_absolute_difference_in_changes_between_members_as_percent_of_their_mean_size": 37.0}, "LDA against r²SCAN+rVV10": {"on_each_member's_sign": {"agree": 7, "disagree": 0}, "on_each_pair's_order": {"agree": 21, "disagree": 0}, "mean_difference": -70.6, "mean_absolute_difference_as_percent_of_the_mean_size": 18.3, "mean_absolute_difference_in_changes_between_members_as_percent_of_their_mean_size": 28.4}, "one-shot HSE06 against r²SCAN+rVV10": {"on_each_member's_sign": {"agree": 4, "disagree": 0}, "on_each_pair's_order": {"agree": 6, "disagree": 0}, "mean_difference": -96.0, "mean_absolute_difference_as_percent_of_the_mean_size": 22.0, "mean_absolute_difference_in_changes_between_members_as_percent_of_their_mean_size": 67.0}, "HSE06 against r²SCAN+rVV10": {"on_each_member's_sign": {"agree": 4, "disagree": 0}, "on_each_pair's_order": {"agree": 6, "disagree": 0}, "mean_difference": -95.6, "mean_absolute_difference_as_percent_of_the_mean_size": 21.9, "mean_absolute_difference_in_changes_between_members_as_percent_of_their_mean_size": 67.1}}}, {"quantity": "the film's gap, in eV", "methods_and_checks": ["Single points, in VASP unless another code is named, on r²SCAN+rVV10 structures that the learned potential PET-MAD searched, at 0 K with static nuclei. One-shot HSE06 is HSE06's energy and levels on r²SCAN+rVV10's orbitals, without self-consistency. The crystals' ionisation energies in HSE06, one-shot or self-consistent, against 9 from photoemission on oxides and GaN: 7% off on average (our mark is 10%), and 3 are too large in size; the changes between them are 71% off (mark 50%), and 24 of 27 go the right way. This missed our marks. A search with twice the effort, from another seed, found a lower form, by over 0.02 J/m², in 0 of 40 bare films that keep their phase. The largest gain was 0.00 J/m², or 0% of their mean surface energy. The records give the forms so found, but a film with no such start may have missed as much. One-shot gaps are wider than self-consistent ones by 10% in TiO2, 32% in CeO2, and within 5% of them in our other compounds that had both."], "members": [{"member": "2 layers", "note": "It has left its phase, as it was cut.", "r²SCAN+rVV10": 1.84, "one-shot HSE06": 3.3, "HSE06": 3.18}, {"member": "3 layers", "note": "It has left its phase, as it was cut, and its middle fits the layered hexagonal (P6₃/mmc) crystal.", "r²SCAN+rVV10": 1.71, "one-shot HSE06": 3.17, "HSE06": 3.07}, {"member": "4 layers", "note": "It has left its phase, as it was cut, and its middle fits the layered hexagonal (P6₃/mmc) crystal.", "r²SCAN+rVV10": 1.64, "one-shot HSE06": 3.11, "HSE06": 3.01}, {"member": "5 layers", "note": "It has left its phase, as it was cut, and its middle fits the layered hexagonal (P6₃/mmc) crystal.", "r²SCAN+rVV10": 1.58, "one-shot HSE06": 3.05, "HSE06": 2.97}, {"member": "6 layers", "note": "A film that we count as having left this phase is 0.14 J/m² lower in r²SCAN+rVV10. Its faces have over 11 μC/cm² of uncancelled charge. The relaxation of the film didn't fully settle, and a force of 0.03 eV/Å is left. The gap of the film is closed in r²SCAN+rVV10, so electrons may have moved between its faces or into empty states. Its k-mesh is then too coarse, so its energies and the vacuum's step are unsure, and no band edge is given. Any faces with which it leaves its phase are passed over, so its faces needn't be those that it has at other thicknesses."}, {"member": "7 layers", "note": "Its faces have over 11 μC/cm² of uncancelled charge. The gap of the film is closed in r²SCAN+rVV10, so electrons may have moved between its faces or into empty states. Its k-mesh is then too coarse, so its energies and the vacuum's step are unsure, and no band edge is given."}, {"member": "10 layers", "note": "Its faces have over 11 μC/cm² of uncancelled charge. The relaxation of the film didn't fully settle, and a force of 0.05 eV/Å is left. The gap of the film is closed in r²SCAN+rVV10, so electrons may have moved between its faces or into empty states. Its k-mesh is then too coarse, so its energies and the vacuum's step are unsure, and no band edge is given."}], "agreement": {"margin": 0.05, "all methods": {"on_each_member's_sign": {"agree": 4, "disagree": 0}, "on_each_pair's_order": {"agree": 5, "disagree": 0, "too_close_to_tell": 1}}, "one-shot HSE06 against r²SCAN+rVV10": {"on_each_member's_sign": {"agree": 4, "disagree": 0}, "on_each_pair's_order": {"agree": 6, "disagree": 0}, "mean_difference": 1.46, "mean_absolute_difference_as_percent_of_the_mean_size": 86.6, "mean_absolute_difference_in_changes_between_members_as_percent_of_their_mean_size": 4.7}, "HSE06 against r²SCAN+rVV10": {"on_each_member's_sign": {"agree": 4, "disagree": 0}, "on_each_pair's_order": {"agree": 5, "disagree": 0, "too_close_to_tell": 1}, "mean_difference": 1.36, "mean_absolute_difference_as_percent_of_the_mean_size": 80.6, "mean_absolute_difference_in_changes_between_members_as_percent_of_their_mean_size": 18.8}}}, {"quantity": "the vacuum's level beside the polarisation's negative face, over that beside its positive one, in eV", "methods_and_checks": ["Single points, in VASP unless another code is named, on r²SCAN+rVV10 structures that the learned potential PET-MAD searched, at 0 K with static nuclei. One-shot HSE06 is HSE06's energy and levels on r²SCAN+rVV10's orbitals, without self-consistency. It hasn't been checked against measurements. A search with twice the effort, from another seed, found a lower form, by over 0.02 J/m², in 0 of 40 bare films that keep their phase. The largest gain was 0.00 J/m², or 0% of their mean surface energy. The records give the forms so found, but a film with no such start may have missed as much."], "members": [{"member": "2 layers", "note": "It has left its phase, as it was cut.", "r²SCAN+rVV10": 0.02, "r²SCAN": 0.02, "PBEsol": 0.02, "LDA": 0.02}, {"member": "3 layers", "note": "It has left its phase, as it was cut, and its middle fits the layered hexagonal (P6₃/mmc) crystal.", "r²SCAN+rVV10": 0.01, "r²SCAN": 0.01, "PBEsol": 0.01, "LDA": 0.01}, {"member": "4 layers", "note": "It has left its phase, as it was cut, and its middle fits the layered hexagonal (P6₃/mmc) crystal.", "r²SCAN+rVV10": 0.0, "r²SCAN": 0.0, "PBEsol": 0.0, "LDA": 0.0}, {"member": "5 layers", "note": "It has left its phase, as it was cut, and its middle fits the layered hexagonal (P6₃/mmc) crystal.", "r²SCAN+rVV10": 0.02, "r²SCAN": 0.02, "PBEsol": 0.02, "LDA": 0.02}, {"member": "6 layers", "note": "A film that we count as having left this phase is 0.14 J/m² lower in r²SCAN+rVV10. Its faces have over 11 μC/cm² of uncancelled charge. The relaxation of the film didn't fully settle, and a force of 0.03 eV/Å is left. The gap of the film is closed in r²SCAN+rVV10, so electrons may have moved between its faces or into empty states. Its k-mesh is then too coarse, so its energies and the vacuum's step are unsure, and no band edge is given. Any faces with which it leaves its phase are passed over, so its faces needn't be those that it has at other thicknesses.", "r²SCAN+rVV10": 3.8, "r²SCAN": 3.9, "PBEsol": 3.75, "LDA": 3.82}, {"member": "7 layers", "note": "Its faces have over 11 μC/cm² of uncancelled charge. The gap of the film is closed in r²SCAN+rVV10, so electrons may have moved between its faces or into empty states. Its k-mesh is then too coarse, so its energies and the vacuum's step are unsure, and no band edge is given.", "r²SCAN+rVV10": 3.8, "r²SCAN": 3.88, "PBEsol": 3.73, "LDA": 3.82}, {"member": "10 layers", "note": "Its faces have over 11 μC/cm² of uncancelled charge. The relaxation of the film didn't fully settle, and a force of 0.05 eV/Å is left. The gap of the film is closed in r²SCAN+rVV10, so electrons may have moved between its faces or into empty states. Its k-mesh is then too coarse, so its energies and the vacuum's step are unsure, and no band edge is given.", "r²SCAN+rVV10": 3.43, "r²SCAN": 3.95, "PBEsol": 3.54, "LDA": 3.7}], "agreement": {"margin": 0.05, "all methods": {"on_each_member's_sign": {"agree": 3, "disagree": 0, "too_close_to_tell": 4}, "on_each_pair's_order": {"agree": 12, "disagree": 1, "too_close_to_tell": 8}}, "r²SCAN against r²SCAN+rVV10": {"on_each_member's_sign": {"agree": 3, "disagree": 0, "too_close_to_tell": 4}, "on_each_pair's_order": {"agree": 12, "disagree": 1, "too_close_to_tell": 8}, "mean_difference": 0.1, "mean_absolute_difference_as_percent_of_the_mean_size": 6.3, "mean_absolute_difference_in_changes_between_members_as_percent_of_their_mean_size": 8.2}, "PBEsol against r²SCAN+rVV10": {"on_each_member's_sign": {"agree": 3, "disagree": 0, "too_close_to_tell": 4}, "on_each_pair's_order": {"agree": 14, "disagree": 0, "too_close_to_tell": 7}, "mean_difference": -0.00143, "mean_absolute_difference_as_percent_of_the_mean_size": 2.1, "mean_absolute_difference_in_changes_between_members_as_percent_of_their_mean_size": 2.9}, "LDA against r²SCAN+rVV10": {"on_each_member's_sign": {"agree": 3, "disagree": 0, "too_close_to_tell": 4}, "on_each_pair's_order": {"agree": 14, "disagree": 0, "too_close_to_tell": 7}, "mean_difference": 0.0443, "mean_absolute_difference_as_percent_of_the_mean_size": 2.8, "mean_absolute_difference_in_changes_between_members_as_percent_of_their_mean_size": 3.9}}}, {"quantity": "the polar shift in the film's middle, as a percentage of the crystal's", "methods_and_checks": ["Single points, in VASP unless another code is named, on r²SCAN+rVV10 structures that the learned potential PET-MAD searched, at 0 K with static nuclei. One-shot HSE06 is HSE06's energy and levels on r²SCAN+rVV10's orbitals, without self-consistency. It hasn't been checked against measurements. A search with twice the effort, from another seed, found a lower form, by over 0.02 J/m², in 0 of 40 bare films that keep their phase. The largest gain was 0.00 J/m², or 0% of their mean surface energy. The records give the forms so found, but a film with no such start may have missed as much."], "members": [{"member": "2 layers", "note": "It has left its phase, as it was cut."}, {"member": "3 layers", "note": "It has left its phase, as it was cut, and its middle fits the layered hexagonal (P6₃/mmc) crystal."}, {"member": "4 layers", "note": "It has left its phase, as it was cut, and its middle fits the layered hexagonal (P6₃/mmc) crystal."}, {"member": "5 layers", "note": "It has left its phase, as it was cut, and its middle fits the layered hexagonal (P6₃/mmc) crystal."}, {"member": "6 layers", "note": "A film that we count as having left this phase is 0.14 J/m² lower in r²SCAN+rVV10. Its faces have over 11 μC/cm² of uncancelled charge. The relaxation of the film didn't fully settle, and a force of 0.03 eV/Å is left. The gap of the film is closed in r²SCAN+rVV10, so electrons may have moved between its faces or into empty states. Its k-mesh is then too coarse, so its energies and the vacuum's step are unsure, and no band edge is given. Any faces with which it leaves its phase are passed over, so its faces needn't be those that it has at other thicknesses.", "r²SCAN+rVV10": 57.0}, {"member": "7 layers", "note": "Its faces have over 11 μC/cm² of uncancelled charge. The gap of the film is closed in r²SCAN+rVV10, so electrons may have moved between its faces or into empty states. Its k-mesh is then too coarse, so its energies and the vacuum's step are unsure, and no band edge is given.", "r²SCAN+rVV10": 75.0}, {"member": "10 layers", "note": "Its faces have over 11 μC/cm² of uncancelled charge. The relaxation of the film didn't fully settle, and a force of 0.05 eV/Å is left. The gap of the film is closed in r²SCAN+rVV10, so electrons may have moved between its faces or into empty states. Its k-mesh is then too coarse, so its energies and the vacuum's step are unsure, and no band edge is given.", "r²SCAN+rVV10": 88.0}]}]}